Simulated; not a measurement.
{"molecule": "NHMe", "what": "The cross section and rate for the ionisation of methylaminyl radical by electrons, with its polarisability, in the gas", "formula": "CH4N", "smiles": "C[NH]", "about": "Each species is calculated as one molecule in vacuum, in its lowest form found. Molecules are chosen to fill series, and some have never been made.", "series": ["The ions of CNHₙ, in the gas"], "method": {"structure": "The lowest form found of the neutral, a doublet, from starts that the learned potential OrbMol-v2 proposed. It was relaxed in ωB97X-D3(BJ), in PySCF.", "cross_section": "The binary-encounter-Bethe (BEB) model of Kim and Rudd (Phys. Rev. A 50, 3954), a formula with no fitted constant, on the binding and kinetic energies of Hartree–Fock orbitals from PySCF 2.15.1. Those are in def2-TZVP. The level with the largest share (82%) of the orbital that ωB97X-D3(BJ)'s ion lacks is moved to ωB97M-V's vertical ionisation energy, as is any that lies above that, and the others keep Hartree–Fock's energies, which are often too deep. The rates depend strongly on those levels, so they're rougher than the peak. It's the total over all the ions that a collision gives, but leaves out excitation followed by autoionisation. Orbitals of like energies are listed together.", "on_G₀W₀'s_levels": "The same sum, on ωB97X-D3(BJ)'s orbitals in that basis, with their binding energies from PySCF's G₀W₀ (density-fitted, by analytic continuation), and with no level moved. Each estimates a band of the photoelectron spectrum, without spin–orbit coupling, though beyond about 20 eV a real band often breaks up into satellites. Levels that DFT puts deeper than 40 eV only keep DFT's energies, and are marked so. A level's make-up is Löwdin's, in the free atoms' orbitals. Each spin has levels of its own, which only roughly stand for the ion's multiplets.", "dipole_and_polarisability": "ωB97M-V without its VV10 term, in PySCF, with all electrons in x2c-TZVPPall and diffuse functions. The polarisability is the electronic part alone, from the dipole in small static fields."}, "checks_against_measurements": ["On 13 measured peak cross sections of main-group molecules (etchants, CO2 and halides of Si, Ga, Ge and Sn), BEB on Hartree–Fock's levels is off by a mean of 1.54 Å² (20.6%), and it misses the limits that were set beforehand (20% in values, 50% in their differences, and 85% of those with the right sign). Its mean signed error is -9.8%, and its largest is 3.71 Å². Its differences between related molecules are 38% off, and 10 of the 11 that are clearly not zero have the right sign. On those 13, BEB on G₀W₀'s levels is off by 22.7%, and misses the limits too. On 7 more (alcohols, oxides of nitrogen and C2H2), which are too few to judge, the two are off by 12.5% and 20.6%, or 16.1% and 19.5% with a rough value for SiMe4.", "The rates, and the cross sections away from the peak, aren't checked.", "On 240 measured photoelectron bands up to 20 eV, of 50 small closed-shell molecules with no metal (matched in order), G₀W₀ is off by a mean of 0.24 eV (1.6%) and at most 1.0 eV, which passes the limit of 3% that was set beforehand. On 58 measured first bands of closed shells, many with heavy atoms, G₀W₀ is off by a mean of 0.15 eV (1.3%) and at most 0.5 eV, which passes the limit of 3% that was set beforehand. Radicals' aren't checked.", "On 16 measured polarisabilities (of hydrides, halides, three metallocenes and OsO4), ωB97M-V is off by a mean of 0.31 Å³ (3.6%), which passes the limit of 6% that was set beforehand, as do its trends. It had no case like this one, so this counts as unchecked."], "doubts": ["Some of these results are doubtful; see the notes after them."], "vertical_ionisation_energy_eV": {"ωB97M-V": 10.42, "PBE0-D3(BJ)": 10.41, "r²SCAN-D4": 10.35, "B2GP-PLYP-D3(BJ)": 10.52, "CCSD(T)": 10.58}, "Hartree–Fock_orbitals_[binding_eV,kinetic_eV,electrons]": [[11.4, 43.0, 1], [12.2, 43.8, 1, "moved to the ionisation energy"], [12.4, 42.7, 1], [15.0, 35.1, 1], [15.4, 26.1, 1], [15.4, 35.6, 1], [17.0, 31.4, 2], [17.6, 33.4, 1], [23.4, 39.7, 1], [24.3, 38.8, 1], [30.2, 45.1, 1], [32.6, 50.8, 1], [306.1, 435.9, 2], [423.6, 602.1, 2]], "BEB_cross_section_Å²": {"12 eV": 0.102, "15 eV": 0.462, "20 eV": 1.46, "30 eV": 3.1, "50 eV": 4.6, "70 eV": 5.0, "100 eV": 4.95, "200 eV": 4.01, "500 eV": 2.38, "1000 eV": 1.45}, "its_peak": {"eV": 80, "Å²": 5.03}, "BEB_rate_coefficient_for_Maxwellian_electrons_m³_per_s": {"kT = 2 eV": {"value": 7.4e-17, "with_the_methods'_highest_and_lowest_ionisation_energies": [7e-17, 7.5e-17]}, "kT = 3 eV": {"value": 7e-16, "with_the_methods'_highest_and_lowest_ionisation_energies": [6.8e-16, 7.1e-16]}, "kT = 5 eV": {"value": 5.2e-15, "with_the_methods'_highest_and_lowest_ionisation_energies": [5.1e-15, 5.2e-15]}, "kT = 10 eV": {"value": 3.1e-14, "with_the_methods'_highest_and_lowest_ionisation_energies": [3e-14, 3.1e-14]}}, "on_G₀W₀'s_levels": {"G₀W₀_levels_[binding_eV,kinetic_eV,electrons,make-up]": [[10.8, 45.5, 2, "73% N 2p"], [11.5, 45.0, 1, "65% N 2p"], [14.6, 35.5, 2, "40% C 2p, 28% H 1s"], [15.0, 26.6, 1, "58% C 2p, 33% H 1s"], [15.8, 28.8, 1, "50% C 2p, 27% H 1s"], [16.3, 32.6, 1, "40% C 2p, 30% N 2p"], [16.6, 33.7, 1, "36% C 2p, 35% N 2p"], [21.5, 40.5, 1, "35% H 1s, 26% C 2s"], [22.0, 40.2, 1, "36% H 1s, 30% C 2s"], [27.1, 46.9, 1, "42% N 2s, 24% C 2s"], [28.2, 50.1, 1, "50% N 2s"], [280.2, 435.5, 2, "99% C 1s", "DFT's"], [392.4, 601.5, 2, "100% N 1s", "DFT's"]], "BEB_cross_section_Å²": {"12 eV": 0.126, "15 eV": 0.535, "20 eV": 1.67, "30 eV": 3.45, "50 eV": 5.02, "70 eV": 5.41, "100 eV": 5.32, "200 eV": 4.29, "500 eV": 2.54, "1000 eV": 1.54}, "its_peak": {"eV": 78, "Å²": 5.43}, "BEB_rate_coefficient_for_Maxwellian_electrons_m³_per_s": {"kT = 2 eV": 8.5e-17, "kT = 3 eV": 8e-16, "kT = 5 eV": 5.9e-15, "kT = 10 eV": 3.4e-14}, "agreement": "Its first level, at 10.77 eV, is 3% above ωB97M-V's vertical ionisation energy. Its peak is 8% above that on Hartree–Fock's levels, and its rate at kT = 3 eV is 15% above theirs."}, "in_ωB97M-V": {"dipole_moment_D": 1.99, "mean_polarisability_Å³": 3.61}, "atoms_in_ωB97X-D3(BJ)_Å": "C 0.000 0.000 0.000; N 1.361 -0.437 -0.168; H -0.248 0.126 1.065; H -0.163 0.982 -0.470; H -0.692 -0.720 -0.440; H 1.956 0.279 0.261", "notes_on_the_results": {"doubts": ["In ωB97M-V, NHMe⁺ at the neutral's structure is a mixture of spins (⟨S²⟩ is 0.31, against 0.00 for a pure singlet), and no energy is corrected for that."]}, "run_times": ["ωB97X-D3(BJ) relaxations of a neutral species, with its vibrations, and its single points in four functionals and with spin–orbit coupling, and its ions at that structure, its Hartree–Fock orbitals and its dipole in small fields, in PySCF (6 atoms): 126 s on 4 vCPUs (AMD EPYC).", "ωB97X-D3(BJ) single points of a neutral and its cation, with the neutral's Hartree–Fock orbitals and G0W0 levels, in PySCF (6 atoms): 15 s on 4 vCPUs (AMD EPYC)."]}